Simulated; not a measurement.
{"material": "amorphous Si₉₄P₆ oxide", "nominal_atomic_percent": {"O": 67.0, "P": 1.98, "Si": 31.02}, "how_its_cells_were_made": "The learned potential PET-MAD-S 1.6 cooled 6 melts of about 100 atoms (starting temperature 4200 to 4500 K) at 93 to 99 K/ps, with its pressure corrected to DFT's, to 45% of their starting temperature, and then to 300 K in a few ps. VASP, in r²SCAN+rVV10 without spin, then relaxed each glass's atoms and volume at 0 K. Springs kept the hot anions from pairing. So fast a quench leaves more disorder than a real glass has, and the composition may really crystallise or unmix.", "cell": "Number 2 of 6. One cell's values scatter about the glass's.", "atoms_in_the_cell": {"O": 67, "P": 2, "Si": 31}, "structure": {"method": "A learned potential's quench, last relaxed in r²SCAN+rVV10 by our DFT code.", "cubic_cell_side_angstrom": 11.24, "positions_angstrom": {"O": [[7.99, 0.26, 6.98], [9.47, 1.88, 5.67], [8.69, 1.0, 2.61], [9.08, 6.8, 2.35], [2.1, 0.24, 2.97], [7.4, 1.75, 9.84], [5.02, 7.28, 5.25], [2.99, 9.14, 3.01], [9.72, 5.52, 9.37], [2.98, 2.37, 8.81], [3.48, 9.31, 9.5], [7.53, 7.08, 9.08], [6.11, 5.03, 5.84], [7.32, 6.76, 4.41], [9.22, 4.99, 4.83], [7.21, 4.44, 9.49], [0.12, 3.63, 5.59], [6.51, 8.63, 6.99], [1.26, 10.0, 5.17], [10.8, 10.61, 3.26], [2.94, 4.63, 4.62], [10.21, 7.31, 5.14], [8.17, 5.92, 0.13], [0.67, 2.01, 9.88], [8.4, 6.88, 6.74], [10.24, 7.29, 0.15], [0.41, 8.31, 7.16], [2.61, 10.34, 0.59], [8.71, 9.27, 8.19], [7.3, 3.15, 3.14], [5.24, 5.54, 3.5], [1.1, 4.46, 9.0], [0.93, 8.02, 1.84], [1.42, 5.92, 0.48], [10.32, 3.17, 3.26], [2.7, 6.63, 3.16], [9.85, 0.53, 8.85], [10.97, 1.25, 1.46], [7.95, 8.27, 0.53], [9.12, 3.07, 1.06], [5.54, 9.74, 4.66], [6.7, 1.83, 1.04], [4.92, 1.11, 10.42], [0.48, 5.32, 3.68], [4.65, 10.83, 2.22], [3.35, 7.91, 0.74], [6.26, 0.79, 3.66], [7.96, 2.88, 7.57], [10.19, 3.25, 8.41], [10.96, 5.73, 7.19], [0.6, 3.69, 1.25], [10.48, 10.52, 6.7], [1.83, 10.37, 7.73], [2.62, 3.67, 10.94], [1.56, 6.71, 5.58], [4.0, 9.19, 6.82], [7.04, 9.81, 2.45], [0.44, 1.6, 7.27], [4.23, 0.22, 8.09], [6.95, 10.69, 11.17], [3.19, 4.35, 2.05], [5.48, 2.66, 8.39], [1.26, 8.31, 10.52], [9.34, 10.31, 1.09], [6.74, 2.22, 5.56], [4.76, 2.96, 3.78], [0.64, 1.27, 4.72]], "P": [[5.95, 6.07, 4.83], [8.87, 7.06, 0.93]], "Si": [[3.08, 10.52, 2.14], [1.84, 3.14, 9.63], [10.61, 2.82, 1.71], [10.86, 1.79, 8.66], [5.28, 8.76, 5.93], [4.04, 4.36, 3.45], [1.99, 4.46, 0.95], [4.39, 1.6, 8.93], [5.85, 10.55, 3.28], [10.61, 4.33, 4.33], [7.78, 7.98, 7.75], [3.4, 10.07, 8.04], [7.96, 2.31, 1.94], [9.98, 0.14, 2.11], [2.53, 7.86, 2.19], [6.22, 2.34, 4.06], [6.46, 1.0, 10.93], [1.89, 5.82, 4.3], [0.71, 9.82, 6.69], [9.23, 10.74, 7.71], [0.12, 7.01, 6.27], [11.08, 2.06, 5.84], [10.82, 4.75, 8.46], [0.6, 7.33, 0.41], [2.71, 8.99, 10.89], [8.15, 5.72, 9.74], [8.78, 6.5, 5.2], [7.0, 2.97, 8.84], [0.91, 11.1, 4.02], [7.79, 9.82, 1.02], [8.03, 1.8, 6.4]]}}, "density": {"method": "The volume that VASP's r²SCAN+rVV10 gave after the learned potential's quench.", "known_error": "It was 4% from the measured density (root mean square) in 45 oxide glasses and dense films.", "g_per_cm3": 2.34}, "thermal_conductivity": {"method": "Calculated by the harmonic theory of Allen and Feldman, in r²SCAN+rVV10 without spin, by our plane-wave PAW DFT code. That relaxed the cell's atoms again at its volume, to 0.003 eV/Å, and found its force constants by perturbation theory, at 500 eV and Γ. They were interpolated to 4×4×4 wavevectors, with the long-ranged forces of the Born charges. A mode's diffusivity sums its couplings to the others by the heat flux, and we gave that sum's delta function a Gaussian's standard deviation of 1.5 meV, which is four spacings of the lower half of the modes. The modes have Bose–Einstein statistics, and the structure is frozen at every temperature. Anharmonicity, the long free paths of sound waves, any electrons' heat and a film's interfaces are left out.", "known_error": "It usually reads low, and it failed its check on films. For about 55 bulk oxide glasses at room temperature, it gave a median 0.8 of the measured value, and 0.65 to 1.1 for eight in ten. About a quarter of those were measured as diffusivities, which we multiplied by our own heat capacities. For 19 oxide and nitride films the median was 0.8 too, but that range was 0.5 to 1.6, and it predicted the changes between one laboratory's films no better than assuming none. In–Zn and In–Ga–Zn oxides read 0.45 to 0.75, and no oxide of Hf or Zr could be checked. Other temperatures are nearly unchecked, and the cold values can be much lower still, as Si₃N₄'s was at 100 K.", "at_300_k_w_per_m_k": 0.927, "along_x_y_and_z_at_300_k_w_per_m_k": [0.975, 0.992, 0.813], "by_temperature_w_per_m_k": {"100 K": 0.447, "150 K": 0.63, "200 K": 0.76, "250 K": 0.855, "300 K": 0.927, "400 K": 1.03, "500 K": 1.09, "600 K": 1.13}}, "dielectric_response": {"method": "Perturbation theory in r²SCAN+rVV10 by our DFT code, on a shifted 2×2×2 mesh, with the ions' part from the harmonic modes at Γ. One soft mode can dominate that part in a cell.", "known_error": "These weren't themselves checked against measurements. In 356 oxide cells both constants were a median 2% above those of a method in VASP, whose static constant erred by about 25% against measured oxides. That one was 1.6 to 1.8 times too high for five of nine films with much La or Zr, and only 0.4 to 0.6 of the four highest measured constants, those of Nb₂O₅, SrTa₂O₆, LaLuO₃ and a bismuth borate.", "electronic_dielectric_constant": 2.21, "static_dielectric_constant": 4.02, "mean_born_charges_e": {"O": -1.59, "P": 3.36, "Si": 3.22}}, "run_times": ["r²SCAN+rVV10 relaxation, perturbation theory with a field and Allen–Feldman sums in our DFT code (100 atoms): 380 s on 16 vCPUs (AMD EPYC)."]}